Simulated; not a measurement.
{"formula": "Na3OsO4", "space_group": "P2/c", "property": "magnetic ground state among collinear orders", "method": {"name": "r²SCAN", "program": "dft", "known_error": "On insulators without a U in our tests, it told rightly whether a magnet has a net moment or is an antiferromagnet in 124 of 135, missed measured ordered moments by 0.4 μB on average, and gave an order to 9 of 22 that really have none. Its competing phases and elements may have used any of our builds. Put on one zero, their energies agreed within 0.13 meV per atom in nine of ten, but about one magnetic run in fifty ended in another state."}, "notes": ["The moments are spins alone, and a site's is that within a sphere whose radius is about 0.4 of its atom's shortest bond. That holds only a third to three quarters of a 4d or 5d ion's spin.", "A label such as O1 counts that element's sites, in the structure's order.", "The values with spin–orbit coupling rest on a further run, with no atom moved and the spins started along c. All the others leave it out.", "With spin–orbit coupling a gap in r²SCAN is usually too narrow, so it needn't be nearer the real one than the gap without.", "The magnetic orders were compared without spin–orbit coupling, which is strong on Os, and can change which is lowest."], "caution": "Some of these results are doubtful; see the notes after them.", "structure": {"cell": {"a": 5.671, "b": 6.449, "c": 5.441, "beta": 109.75}, "sites": [["Na", "2e", 0, 0.1219, 0.25], ["Na", "2e", 0, 0.6152, 0.25], ["Na", "2f", 0.5, 0.3801, 0.25], ["Os", "2f", 0.5, 0.87, 0.25], ["O", "4g", 0.2769, 0.3335, 0.5402], ["O", "4g", 0.3048, 0.0996, 0.9933]], "relaxed_in": "r²SCAN", "starting_structure": "a calculated one from the Alexandria database"}, "values": {"magnetic_order": "antiferromagnetic", "kind_of_order_is_decided_in_this_method": true, "net_moment_μB_per_formula_unit": 0.0, "site_moments_μB": {"Os": [1.23, -1.23], "O1": [0.22, -0.22], "O2": [0.05, -0.05]}, "with_spin_orbit": {"sizes_of_spin_moments_μB": {"Os": 1.19, "O": {"from": 0.05, "to": 0.21}}}, "without_it_on_the_same_k_points": {"sizes_of_spin_moments_μB": {"Os": 1.23, "O": {"from": 0.05, "to": 0.22}}}, "list_of_orders": [{"order": "the ground state's order (spins opposed in all of the Os–Os pairs at 3.17 Å, all at 5.51 Å and all at 6.41 Å)", "energy_meV_per_magnetic_atom": -59}, {"order": "spins opposed in all of the Os–Os pairs at 3.17 Å, all at 5.51 Å and none at 6.41 Å", "energy_meV_per_magnetic_atom": -57}, {"order": "spins opposed in all of the Os–Os pairs at 3.17 Å, none at 5.51 Å and all at 6.41 Å", "energy_meV_per_magnetic_atom": -54}, {"order": "spins opposed in all of the Os–Os pairs at 3.17 Å, none at 5.51 Å and none at 6.41 Å", "energy_meV_per_magnetic_atom": -52}, {"order": "parallel spins", "energy_meV_per_magnetic_atom": 0}]}, "ground_state": {"method": "r²SCAN", "program": "dft", "energy_above_hull_meV_per_atom": 0}, "notes_on_the_results": {"notes": ["By their coarse meshes of k-points, the list's energies can be several meV off.", "Spins are opposed in all of the Os–Os pairs at 3.20 Å. The spins form alternating (1 0 −2) layers, 2.7 Å apart.", "This is the lowest state found from 13 collinear starts. The list's distances and energies, per Os, are from rougher runs with fewer k-points, on the structure relaxed from parallel spins. With the two compared states relaxed and with the full k-points, this state lies 77 meV per Os below parallel spins. The list leaves out further states, from −39 up.", "The ground state's band edges weren't searched for again with spin–orbit coupling, so its gap with that may be too wide.", "Without a U, the gap in r²SCAN of a compound with moments on an open d shell can be several times too narrow."]}}